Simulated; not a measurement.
{"formula": "CdSe", "space_group": "P4_2/mnm", "property": "refractive index and optical absorption", "method": {"name": "r²SCAN+rVV10 by independent particles, moved to HSE06's gap, without excitons, local fields, phonons or spin–orbit coupling", "program": "dft", "known_error": "In our tests on 54 crystals with direct gaps over 1.2 eV, it missed the refractive index measured below the gap by 3% on average, while Abbe numbers were about a quarter too high, and absorption near the edge was often only half the measured."}, "notes": ["The onsets share the error of HSE06's gap. In our tests on 150 semiconductors to which it gave 1 to 4 eV, HSE06 missed the measured gap by 0.3 eV on average, and was up to about 1 eV too narrow in ionic ones.", "The remaining notes are on the crystal's structure and ground state.", "The gap in r²SCAN+rVV10 is typically 20 to 30% too narrow, by our tests."], "caution": "Some of these results are doubtful; see the notes after them.", "structure": {"cell": {"a": 7.388, "c": 4.371}, "sites": [["Cd", "4f", 0.1769, 0.1769, 0], ["Se", "4g", 0.1857, 0.8143, 0]], "relaxed_in": "r²SCAN+rVV10", "starting_structure": "a calculated one from the Alexandria database"}, "values": {"refractive_index_at_long_wavelengths": 2.42, "electronic_permittivity": 5.84, "refractive_index_at_589_nm": 2.65, "refractive_index_at_589_nm_by_polarisation": {"across c": 2.62, "along c": 2.69}, "birefringence_at_long_wavelengths": 0.043, "birefringence_at_589_nm": 0.069, "abbe_number": null, "onset_of_direct_absorption_at_1_per_μm_eV": 1.71, "onset_above_band_gap_eV": 0.03, "onset_of_direct_absorption_at_10_per_μm_eV": 3.04, "direct_absorption_at_589_nm_per_μm": 5.0, "efficiency_of_an_ideal_solar_cell_0.5_μm_thick_by_direct_absorption_percent": 27.8}, "measured": ["Measured on CdSe (P63mc): electronic permittivity 5.8 (optical dielectric constant).", "Measured on CdSe (wurtzite, P63mc): electronic permittivity 5.98 (directional average).", "Measured on CdSe (wurtzite, P63mc): electronic permittivity 6.1 (averaged).", "Measured on CdSe (wurtzite, P63mc): refractive index 2.55 (at 860 nm).", "Measured on CdSe (P63mc): refractive index 2.4861 (at 1529.5 nm, in the basal plane, 298 K).", "Measured on CdSe (P63mc): refractive index 2.5008 (at 1600 nm, along c, 298 K).", "Measured on CdSe (P63mc): refractive index 2.6 (300 K, near band gap, long-wavelength side).", "Measured on CdSe (hexagonal, P63mc): refractive index 2.452 (single crystal, at 3390 nm, in the basal plane).", "Measured on CdSe (P63mc): refractive index 2.6607 (at 800 nm, along c, 298 K).", "Measured on CdSe (hexagonal, 6mm, P63mc): refractive index 2.54 (at 1150 nm, uniaxial).", "Measured on CdSe (wurtzite, P63mc): refractive index 2.5 (along c, 298 K, average between LO phonon and gap (n infinity)).", "Measured on CdSe (P63mc): size of the birefringence 0.019 (single crystal, positive (ne > no)).", "Measured on CdSe (P63mc): size of the birefringence 0.0195 (single crystal, at 2600 nm)."], "ground_state": {"method": "r²SCAN+rVV10", "program": "dft", "energy_above_hull_meV_per_atom": 48, "magnetic_order": "none"}, "notes_on_the_results": {"notes": ["Every transition is moved up by 0.50 eV, which makes the least direct gap 1.69 eV, as in HSE06. That is also its band gap.", "The transition across r²SCAN+rVV10's least direct gap, at Γ, is allowed: its Kane energy 2|p|²/m is 6.29 eV, as a mean over polarisations (9.4 across c and 0.00 along c). That is summed over the 2 transitions within about 0.03 eV of the lowest. Another strong transition lies only 0.04 eV higher, and isn't counted.", "The polarisations' onsets lie close together: their spread, from where one reaches 1 per μm to where all do, is 0.03 eV.", "Up to 9 eV, the mean ε₂, smoothed, has peaks of 8.7 at 4.9 eV, 7.4 at 5.8 eV, 7.2 at 7.0 eV and 7.4 at 7.7 eV.", "Light of 589 nm lies above the direct gap, so the index there is the real part of a complex one, which we haven't tested and which can change fast with the wavelength. The mean index doesn't rise from 656 nm to 486, where it is 2.68 and 2.62, so it has no Abbe number.", "Sunlight (AM1.5G) offers 22.9 mA/cm² above the band gap of 1.69 eV, of which a film 500 nm thick on a mirror, with no reflection at its front, absorbs 21.8. With only the radiative loss of a perfect absorber with that gap, a film's efficiency would be 27.8%.", "Spin–orbit coupling, which is left out, narrows the least direct gap by 0.14 eV, and may move the onsets by as much.", "The remaining notes are on the crystal's structure and ground state.", "The crystal lies 48 meV per atom above another structure of this formula, a measured one (COD 9016056) in space group P6_3mc."]}, "run_times": {"this_property": ["HSE06 single point (8 atoms, 64 k-points): 26 s on 16 vCPUs (AMD EPYC).", "r²SCAN+rVV10 single point with independent-particle optics, 2 runs (8 atoms, 72 k-points): 13 s (1 k-point for the optics, 14 empty bands) and 2.1 min (43 empty bands) on 4 vCPUs (AMD EPYC).", "Together these used 16 vCPU-minutes."]}}